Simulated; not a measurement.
{"material": "amorphous SiO₂/largely crystalline HfO₂ with an oxide layer of 75% Dy and 25% Y", "family": "dipole layers between amorphous silica and largely crystalline hafnia", "design": {"dopant": "Y", "codopant": "Dy", "share": 75}, "added_cations_1e14_per_cm2": {"Dy": 5.44, "Y": 1.81}, "method": "Learned potentials made this structure. NEP89 quenched the two films, and PET-MAD relaxed them, and then, with every mass set to 25 u, melted the middle of the stack at 5000 K, held it at 3200 K for 4.5 ps, cooled it to 1400 K in 9 ps and then to 100 K, and relaxed it. r²SCAN in our DFT code at 500 eV (PAW, Γ point, dipole correction) then relaxed it for up to 12 steps, towards 0.12 eV/Å. Atoms tagged 0 stayed where the potentials put them, and those tagged 2 moved as one body. The undoped stacks' and crystalline oxides' values were calculated beforehand in our DFT code, with the same PAW files. A threshold shift is the vacuum step of a blank, which is the same stack with a layer of HfO₂, less this stack's. The learned potential is poor for open 4f shells, so it melted Y in place of Dy, and only the DFT relaxation tells the two apart. There Dy is trivalent, with its 4f electrons held in the core, so their levels are left out of the gap.", "check_against_measurements": "This method missed its check: for six elements, differences between mean shifts were 0.32 V off, where 0.25 was allowed and predicting no change gives 0.44. That supports a large change's direction, and not its size. The other quantities are unchecked. Measured with Dy alone, in other stacks: about −0.25 V from a 1 nm cap, of which an unknown share reached the interface (Van Elshocht et al., Journal of Vacuum Science and Technology B 27, 209, 2009). Measured with Y alone, in other stacks: −0.14 V for 0.1 nm of its oxide, and −0.22 V for 0.7 nm (Zheng et al., IEEE Transactions on Electron Devices, 2022).", "limits": "There is no silicon channel, gate metal or fixed charge, and the layer was put at the interface by hand. The potentials have no explicit long-range electrostatics. PET-MAD's energies favour large dipoles more than r²SCAN's do, so it probably exaggerates differences between layers. The slab's free faces can set its gap. The melt's height is fixed by an assumed volume for each oxide, which the added thickness mostly repeats.", "note": "This is one small glass. Its step scatters from glass to glass by 0.6 to 1.2 V, depending on the layer, so only the mean of many is a prediction. A state's shares are as our DFT code divides it among the atoms, and another division would give other shares.", "caution": "Some of these results are doubtful; see the notes after them.", "zero_of_the_shifts": "The blank only adds HfO₂ to HfO₂, which should shift nothing, yet its vacuum step lies 0.26 ± 0.05 V from that of the stack with no layer, for an unknown cause. So the zero of these shifts is unsure by about that much, and those from the blank were mostly more negative than the measured ones.", "threshold_shift_of_all_cells_V": {"mean": -0.321, "standard_error": 0.068, "cells": 128, "mean_from_the_stack_with_no_layer": -0.056}, "r2SCAN": {"vacuum_step_hafnia_less_silica_eV": -0.267, "slab_gap_eV": 4.325, "highest_filled_state_shares": {"O": 0.95, "Si": 0.0, "Hf": 0.05, "Dy": 0.0, "Y": 0.0}, "lowest_empty_state_shares": {"O": 0.69, "Si": 0.17, "Hf": 0.02, "Dy": 0.09, "Y": 0.03}, "threshold_shift_V": -0.649, "largest_force_left_eV_per_angstrom": 0.05, "dopants": {"Dy": {"effective_coordination_number": 4.91, "oxygen_bond_angstrom": 2.227, "share_of_its_oxygens_on_Si": 0.39, "share_of_its_oxygens_on_Hf": 0.48}, "Y": {"effective_coordination_number": 4.57, "oxygen_bond_angstrom": 2.196, "share_of_its_oxygens_on_Si": 0.6, "share_of_its_oxygens_on_Hf": 0.2}}, "Si_O_Si_bridges": 43, "oxygens_on_one_Si": 10, "O_O_bonds": 0}, "structure_from_the_learned_potentials": {"cell_angstrom": [10.5, 10.5, 30.0], "elements": "O O O O O O O O O O Si O O Si O Si O Si Si Si O O Si O Si Si O O O O O O O O O Si Si Si Si O O O O Si Si Si Si O O O O O O Si O Si Si Si O Si Si O O O Si O O O O O O O O O Hf O O Hf O O O O Hf Hf O Hf Hf O O O O O O O Hf Hf Hf O O O Hf O O O O Hf O O O O O Hf Hf O O O O Hf O O O Hf Hf O O Hf Hf O O O Hf O Hf O O Hf Hf O Hf O Hf O O O Dy O O Dy O O Dy O O O Y O O Dy O O O Dy Dy Y", "tags": "11111101011001100110110011000111111010000000110010101101010001010100000021221212222211112112111112211221111222121222221121212211222221111121221111111111111111111111", "positions_angstrom": [[2.548, 3.97, 15.399], [2.724, 6.486, 16.964], [9.166, 9.794, 11.011], [1.002, 0.535, 10.582], [7.485, 4.746, 10.335], [0.503, 4.794, 13.676], [4.453, 9.65, 7.111], [9.583, 8.312, 13.103], [8.537, 1.467, 6.662], [6.061, 5.97, 13.622], [3.712, 3.393, 14.451], [7.376, 3.233, 5.349], [0.946, 4.693, 7.351], [4.15, 1.363, 12.527], [6.168, 0.216, 10.93], [6.876, 3.673, 9.273], [5.668, 2.308, 6.874], [6.944, 6.185, 15.077], [1.656, 2.047, 10.678], [7.638, 4.477, 6.39], [9.861, 4.992, 11.338], [6.989, 2.132, 9.697], [7.037, 1.801, 6.135], [3.736, 7.984, 9.17], [10.344, 3.957, 12.499], [10.255, 10.25, 9.897], [4.227, 7.091, 6.763], [0.634, 2.072, 6.943], [2.06, 8.692, 7.244], [7.179, 9.055, 12.604], [5.497, 2.208, 12.494], [4.456, 6.174, 11.327], [7.726, 2.012, 15.083], [0.899, 2.891, 11.826], [0.142, 7.545, 15.369], [10.15, 5.696, 7.375], [5.786, 9.516, 11.885], [1.544, 3.213, 7.68], [5.978, 0.838, 9.522], [6.539, 0.26, 5.758], [0.088, 8.867, 9.077], [5.784, 6.479, 8.74], [7.687, 3.846, 7.888], [4.573, 2.698, 8.0], [4.49, 5.968, 13.002], [4.873, 7.132, 10.013], [0.469, 8.68, 7.495], [9.09, 5.178, 6.25], [5.562, 8.295, 10.876], [5.279, 3.87, 8.915], [4.538, 10.211, 12.706], [10.352, 9.984, 6.719], [3.144, 1.7, 11.274], [8.569, 8.538, 11.866], [9.738, 0.863, 8.85], [9.376, 8.236, 14.73], [5.798, 6.813, 7.133], [8.837, 5.707, 10.346], [4.536, 1.378, 8.956], [9.944, 0.983, 7.249], [3.575, 8.362, 7.581], [3.616, 6.908, 14.016], [6.461, 5.6, 6.304], [3.333, 1.85, 13.905], [6.073, 9.755, 6.974], [6.017, 6.441, 16.368], [9.519, 5.755, 8.868], [6.605, 8.215, 6.822], [3.15, 3.108, 7.34], [6.627, 10.364, 8.39], [1.504, 2.949, 9.268], [10.481, 7.232, 6.978], [4.652, 1.299, 22.833], [1.072, 7.454, 18.883], [1.15, 8.02, 24.223], [1.147, 9.274, 22.64], [8.264, 10.424, 18.992], [6.399, 5.436, 23.122], [6.462, 2.728, 20.781], [1.152, 6.549, 22.835], [6.398, 4.061, 24.593], [8.146, 9.276, 22.64], [9.9, 5.437, 23.123], [4.652, 2.768, 24.224], [4.629, 7.719, 18.636], [1.216, 3.735, 20.613], [9.911, 1.156, 19.543], [9.977, 5.138, 20.764], [8.149, 6.552, 22.833], [4.714, 2.417, 18.976], [2.932, 2.624, 20.726], [1.153, 4.023, 22.643], [6.307, 7.852, 20.692], [6.397, 10.408, 20.932], [2.914, 6.424, 19.052], [1.033, 8.866, 20.452], [2.903, 1.158, 19.266], [2.902, 1.621, 24.65], [2.899, 4.062, 24.601], [1.076, 10.358, 19.126], [8.16, 3.872, 20.529], [9.895, 1.622, 24.65], [2.902, 6.872, 24.651], [6.421, 5.226, 20.947], [1.038, 2.346, 19.065], [6.326, 6.48, 19.194], [10.072, 4.911, 17.223], [6.399, 9.312, 24.598], [8.15, 1.304, 22.824], [4.65, 6.551, 22.831], [2.95, 10.391, 20.979], [9.897, 0.186, 23.124], [4.656, 3.834, 20.507], [6.398, 6.87, 24.65], [9.9, 6.872, 24.649], [4.656, 9.275, 22.638], [4.647, 4.024, 22.642], [2.899, 0.186, 23.123], [1.412, 4.901, 18.937], [9.89, 2.608, 20.95], [1.149, 1.299, 22.84], [4.579, 9.058, 20.462], [4.651, 8.02, 24.222], [9.844, 10.318, 21.039], [2.9, 9.313, 24.592], [8.15, 2.77, 24.219], [6.388, 1.268, 19.362], [8.309, 2.502, 18.963], [8.15, 4.028, 22.637], [6.404, 1.619, 24.647], [8.149, 8.021, 24.224], [9.898, 4.064, 24.594], [6.402, 0.184, 23.122], [2.903, 5.173, 20.974], [2.806, 1.545, 17.254], [10.097, 6.069, 18.903], [8.07, 8.962, 20.428], [7.642, 7.95, 18.502], [1.15, 2.772, 24.227], [2.892, 7.884, 20.551], [2.901, 5.434, 23.127], [9.895, 9.313, 24.595], [9.694, 7.808, 20.4], [4.662, 5.197, 19.007], [1.623, 6.064, 14.977], [5.112, 3.149, 15.227], [5.389, 9.611, 16.065], [7.422, 9.576, 16.927], [7.728, 4.799, 15.184], [6.663, 1.148, 17.368], [1.336, 3.338, 17.113], [4.638, 10.435, 18.969], [7.93, 7.488, 15.028], [9.083, 9.737, 15.338], [4.354, 7.729, 16.299], [8.017, 5.222, 18.909], [10.135, 2.235, 16.361], [8.37, 3.462, 16.865], [9.112, 3.003, 13.01], [8.444, 7.192, 10.941], [3.939, 4.443, 13.208], [9.56, 1.326, 14.542], [4.766, 1.216, 16.39], [6.912, 3.331, 13.635]]}, "structure_after_r2SCAN": {"cell_angstrom": [10.5, 10.5, 30.0], "elements": "O O O O O O O O O O Si O O Si O Si O Si Si Si O O Si O Si Si O O O O O O O O O Si Si Si Si O O O O Si Si Si Si O O O O O O Si O Si Si Si O Si Si O O O Si O O O O O O O O O Hf O O Hf O O O O Hf Hf O Hf Hf O O O O O O O Hf Hf Hf O O O Hf O O O O Hf O O O O O Hf Hf O O O O Hf O O O Hf Hf O O Hf Hf O O O Hf O Hf O O Hf Hf O Hf O Hf O O O Dy O O Dy O O Dy O O O Y O O Dy O O O Dy Dy Y", "tags": "11111101011001100110110011000111111010000000110010101101010001010100000021221212222211112112111112211221111222121222221121212211222221111121221111111111111111111111", "positions_angstrom": [[2.556, 3.836, 15.135], [2.664, 6.224, 16.593], [9.118, 9.782, 10.993], [0.927, 0.519, 10.616], [7.485, 4.719, 10.349], [0.24, 4.512, 13.718], [4.453, 9.65, 7.111], [9.618, 8.116, 12.919], [8.537, 1.467, 6.662], [5.971, 5.937, 13.376], [3.746, 3.279, 14.243], [7.376, 3.233, 5.349], [0.946, 4.693, 7.351], [4.117, 1.237, 12.357], [6.211, 0.043, 10.832], [6.876, 3.673, 9.273], [5.668, 2.308, 6.874], [6.884, 6.013, 14.807], [1.623, 2.013, 10.642], [7.638, 4.477, 6.39], [9.871, 5.017, 11.325], [6.988, 2.128, 9.706], [7.037, 1.801, 6.135], [3.736, 7.984, 9.17], [10.24, 3.828, 12.391], [10.216, 10.235, 9.894], [4.227, 7.091, 6.763], [0.634, 2.072, 6.943], [2.06, 8.692, 7.244], [7.196, 9.006, 12.574], [5.447, 2.07, 12.182], [4.319, 6.028, 11.135], [7.583, 1.811, 14.628], [0.946, 2.9, 11.786], [0.091, 7.386, 15.248], [10.15, 5.696, 7.375], [5.786, 9.414, 11.848], [1.544, 3.213, 7.68], [5.978, 0.838, 9.522], [6.539, 0.26, 5.758], [0.088, 8.867, 9.077], [5.784, 6.479, 8.74], [7.687, 3.846, 7.888], [4.573, 2.698, 8.0], [4.402, 5.837, 12.79], [4.834, 7.073, 9.978], [0.469, 8.68, 7.495], [9.09, 5.178, 6.25], [5.544, 8.116, 10.959], [5.279, 3.87, 8.915], [4.501, 10.107, 12.583], [10.352, 9.984, 6.719], [3.097, 1.576, 11.142], [8.54, 8.473, 11.778], [9.738, 0.863, 8.85], [9.359, 8.044, 14.537], [5.798, 6.813, 7.133], [8.829, 5.691, 10.329], [4.536, 1.378, 8.956], [9.944, 0.983, 7.249], [3.575, 8.362, 7.581], [3.46, 6.728, 13.764], [6.461, 5.6, 6.304], [3.367, 1.717, 13.747], [6.073, 9.755, 6.974], [5.955, 6.246, 16.099], [9.519, 5.755, 8.868], [6.605, 8.215, 6.822], [3.15, 3.108, 7.34], [6.627, 10.364, 8.39], [1.504, 2.949, 9.268], [10.481, 7.232, 6.978], [4.592, 0.837, 22.311], [1.022, 7.044, 18.443], [1.09, 7.558, 23.7], [1.088, 8.812, 22.117], [8.178, 10.023, 18.516], [6.339, 4.974, 22.6], [6.403, 2.286, 20.278], [1.092, 6.087, 22.313], [6.338, 3.599, 24.07], [8.086, 8.814, 22.118], [9.84, 4.976, 22.6], [4.592, 2.307, 23.702], [4.559, 7.344, 18.222], [1.153, 3.292, 20.092], [9.842, 0.734, 19.031], [9.91, 4.692, 20.258], [8.089, 6.09, 22.31], [4.686, 2.017, 18.407], [2.882, 2.186, 20.169], [1.093, 3.561, 22.12], [6.256, 7.404, 20.202], [6.325, 9.961, 20.424], [2.857, 6.007, 18.638], [0.986, 8.464, 19.954], [2.825, 0.727, 18.733], [2.842, 1.159, 24.128], [2.84, 3.6, 24.079], [1.026, 9.94, 18.595], [8.093, 3.448, 20.016], [9.835, 1.16, 24.128], [2.842, 6.411, 24.128], [6.369, 4.778, 20.41], [0.954, 1.926, 18.542], [6.271, 6.071, 18.664], [10.039, 4.581, 16.725], [6.339, 8.851, 24.076], [8.09, 0.842, 22.302], [4.59, 6.089, 22.309], [2.869, 9.947, 20.446], [9.838, -0.276, 22.601], [4.607, 3.402, 19.969], [6.339, 6.408, 24.127], [9.84, 6.41, 24.126], [4.596, 8.813, 22.115], [4.587, 3.562, 22.119], [2.84, -0.275, 22.6], [1.352, 4.489, 18.44], [9.831, 2.157, 20.448], [1.089, 0.837, 22.317], [4.529, 8.631, 19.965], [4.592, 7.558, 23.7], [9.802, 9.874, 20.512], [2.84, 8.851, 24.069], [8.09, 2.308, 23.696], [6.332, 0.845, 18.872], [8.272, 2.108, 18.458], [8.09, 3.566, 22.114], [6.344, 1.157, 24.125], [8.089, 7.559, 23.701], [9.838, 3.602, 24.072], [6.342, -0.278, 22.6], [2.85, 4.715, 20.462], [2.737, 1.173, 16.746], [10.038, 5.689, 18.441], [8.008, 8.524, 19.931], [7.595, 7.558, 18.034], [1.09, 2.31, 23.705], [2.834, 7.451, 20.115], [2.841, 4.972, 22.605], [9.835, 8.852, 24.073], [9.627, 7.368, 19.91], [4.604, 4.793, 18.494], [1.51, 5.866, 14.769], [5.154, 3.041, 14.977], [5.304, 9.35, 15.586], [7.308, 9.214, 16.499], [7.662, 4.627, 14.826], [6.654, 0.792, 16.889], [1.226, 2.952, 16.62], [4.588, 10.03, 18.455], [7.9, 7.298, 14.792], [9.005, 9.547, 15.059], [4.24, 7.529, 15.962], [7.955, 4.798, 18.371], [10.021, 1.913, 15.836], [8.302, 3.173, 16.429], [8.998, 2.798, 12.588], [8.366, 7.18, 10.813], [3.963, 4.278, 12.959], [9.364, 1.032, 14.07], [4.75, 0.976, 15.955], [6.856, 3.227, 13.26]]}, "notes_on_the_results": {"known_limit": "Where our DFT code holds a lanthanide's 4f shell in the core, it uses pslibrary's PAW files with an added f projector. That projector was set by agreement with VASP, so a repeat in VASP isn't wholly independent. "}, "run_times": ["melt and quench of 2 cells with the learned potential PET-MAD, 64 runs (164 atoms): 2,912 to 4,964 s each on 4 vCPUs (AMD EPYC, Intel Xeon).", "r²SCAN relaxation in our DFT code, 128 runs (164 atoms): 131 to 1,145 s each on 16 vCPUs (AMD EPYC, Intel Xeon).", "HSE06 single point in our DFT code, 4 runs (164 atoms): 548 to 1,209 s each on 16 vCPUs (AMD EPYC, Intel Xeon)."]}